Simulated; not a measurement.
{"formula": "Li2B4O7", "space_group": "I4_1cd", "property": "the electronic and static permittivities, Born charges and optical vibrations at Γ", "method": {"name": "the dielectric response, starting from the crystal as relaxed in HSEsol", "program": "our DFT code", "run_in": "HSEsol", "as_run": ["Our DFT code calculated the response to a field and the vibrations at Γ by perturbation theory in HSEsol, for the relaxed crystal. The force constants come from a coarser k-mesh than usual, and are corrected by the change that r²SCAN shows between the two."], "by_quantity": ["birefringence: HSEsol, of the electrons alone, at long wavelengths; in size", "refractive index: HSEsol, of the electrons alone, at long wavelengths"], "in_general": "Perturbation theory gives the electronic permittivity and, except in most magnets, the Born charges. Where it can't take the ground state's functional, another stands in. Harmonic vibrations give the ions' part. Against measurements, r²SCAN's electronic permittivity was typically 5% off (HSE06's 2%), at worst 31% high or 66% low, and the top frequency 3%. Across 120 crystals, r²SCAN's static permittivity was typically 4% off below 20, and 21% above. Our DFT code gives the electrons' response and force constants. A repeat uses VASP. Our own scripts take slopes where runs give only forces or Berry phases, impose symmetry and sum rules, find the modes, and apply Gonze and Lee's formulas."}, "notes": ["Our DFT code calculated the response to a field and the vibrations at Γ by perturbation theory in HSEsol, for the relaxed crystal. The force constants come from a coarser k-mesh than usual, and are corrected by the change that r²SCAN shows between the two."], "values": {"electronic_permittivity": 2.47, "static_permittivity": 5.8, "refractive_index": 1.571, "birefringence": 0.053, "lowest_optical_vibration_at_Γ_in_cm⁻¹": 96, "highest_vibration_at_Γ_without_the_longitudinal_shift_in_cm⁻¹": 1539, "highest_vibration_at_Γ_with_the_longitudinal_shift_in_cm⁻¹": 1539}, "structure": {"cell": {"a": 9.401, "c": 10.499}, "sites": [["Li", "16b", 0.1607, 0.176, 0], ["B", "16b", 0.0506, 0.1131, 0.7442], ["B", "16b", 0.0835, 0.3316, 0.6119], ["O", "8a", 0, 0, 0.1656], ["O", "16b", 0.0596, 0.3449, 0.0916], ["O", "16b", 0.0706, 0.1771, 0.3153], ["O", "16b", 0.1339, 0.2199, 0.6787]], "relaxed_in": "HSEsol", "starting_structure": "a measured one from the Crystallography Open Database"}, "notes_on_the_results": {"notes": ["Electronic permittivity ε∞, with the ions held: 2.52 in the plane of a and b and 2.36 along c, with a mean of 2.47. Well below the gap and above the vibrations, the mean gives a refractive index of 1.571, and the birefringence is 0.053, with the lower index for a field along c.", "Born charges in e, as means over directions, with their range over an element's sites: Li +1.11, B +2.05 to +2.35, O −1.61 to −1.56.", "Static permittivity, with the ions free and the cell held: 5.84 in the plane of a and b and 5.65 along c, with a mean of 5.77. Of the 3.31 that the ions add to the mean, 0.35 comes from the vibration at 273 cm⁻¹ (kinetic energy 48% Li, 41% O and 11% B), 0.33 from that at 424 cm⁻¹ (72% Li and 25% O) and 0.32 from that at 220 cm⁻¹ (59% Li and 39% O). The lowest vibration that adds 0.1 or more is at 134 cm⁻¹ (77% O and 15% B), and adds 0.28. The polar vibrations' mean frequency, weighted by what each adds and taken over inverse squares, is 281 cm⁻¹.", "Optical vibrations at Γ, without the longitudinal shift, run from 96 to 1539 cm⁻¹, and number 153. The lowest one's kinetic energy is 70% O and 28% B, and the highest one's 68% B and 32% O. With the field that a long polar wave brings, the polar vibrations reach 1525 cm⁻¹ at most, so the highest frequency is still the 1539 of one that isn't polar."]}, "run_times": {"this_calculation": ["Our DFT code, HSEsol DFPT Γ-point phonons with their ground state (52 atoms, 2×2×2 k-mesh): 44 min on 16 vCPUs (AMD EPYC).", "Our DFT code, r²SCAN DFPT Γ-point phonons with their ground state, 2 runs (52 atoms): 5.6 min (2×2×2 k-mesh) and 21 min (3×3×3 k-mesh) on 16 vCPUs.", "Our DFT code, HSEsol single point (52 atoms, 2×2×2 k-mesh): 55 s on 16 vCPUs (Intel Xeon).", "Our DFT code, HSEsol DFPT permittivity and Born charges with their ground state (52 atoms, 2×2×2 k-mesh): 5.4 min on 16 vCPUs (Intel Xeon).", "Together these used 21 vCPU-hours."]}}